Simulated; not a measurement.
{"formula": "BaZn2As2", "space_group": "Pnma", "property": "point defect", "of": {"defect": "Al on Zn's site", "site": ["Zn", "4c", 0.048, 0.25, 0.6172]}, "method": {"name": "DD-RSH-CAM supercell at one k-point, with the atoms held where r²SCAN left them after a search in PBEsol, and corrected for its size", "program": "VASP 6.6.1, with our DFT code for the band gap and the permittivities, and pydefect 0.10.1 for the correction", "known_error": "Seventeen donors' levels were 0.19 eV from measured ones on average, but the six deeper than 0.1 eV were 0.4 off and the worst 1.7."}, "notes": ["Those differ slightly, which adds to the error of any difference between the runs, and can by itself fail a check.", "Only the nearest neighbours are listed, so longer bonds may be left out.", "A shallow level's depth isn't the hybrid's own, since the model takes its mass and permittivity from the study in r²SCAN."], "caution": "Some of these results are doubtful; see the notes after them.", "structure": {"cell": {"a": 10.032, "b": 4.246, "c": 10.874}, "sites": [["Ba", "4c", 0.247, 0.25, 0.3262], ["Zn", "4c", 0.048, 0.25, 0.6172], ["Zn", "4c", 0.099, 0.25, 0.0505], ["As", "4c", 0.3504, 0.25, 0.0399], ["As", "4c", 0.4788, 0.25, 0.6595]], "relaxed_in": "r²SCAN", "starting_structure": "a measured one from the Crystallography Open Database"}, "values": {"host_band_gap_eV": 0.75, "stable_charges": [1, 0], "further_charges_may_be_stable": true, "transition_levels": [{"charges": "+1/0", "above_valence_band_eV": 0.75, "below_conduction_band_eV": 0.0, "kind": "shallow donor"}]}, "ground_state": {"method": "r²SCAN", "program": "our DFT code", "energy_above_hull_meV_per_atom": 0, "magnetic_order": "none"}, "notes_on_the_results": {"notes": ["Charges from +1 to −1 were calculated, in a supercell of 60 atoms whose images lie 10.0 Å apart. There, at one mean-value k-point, away from Γ, VASP relaxed eleven defect structures with PBEsol, and then, with r²SCAN, the best at each charge that the defect held. A relaxation stops, often at its first step in the second functional, once it is predicted to gain under 4 meV more in the first or 8 meV in the second, and that gain is counted. One that runs out of steps may have up to 50 meV left. The size correction (after Kumagai and Oba) uses a static permittivity of 19 to 24 by axis, from our DFT code's perturbation theory with r²SCAN. That functional gives this crystal a direct gap of only 0.54 eV, so the permittivity is a rough one, from a coarse k-mesh that avoids the points of high symmetry. Of two sites it is on the one that is lowest at a charge of +1, by 0.04 eV in PBEsol. Its other charges were started only there, and on another site its levels may differ.", "VASP then ran DD-RSH-CAM on two of the defect's structures and on the perfect cell, with the atoms held. Those are the states that were stable in r²SCAN or might become so, and the hybrid hasn't tested any other charge. The valence-band top is the perfect cell's highest level, moved by r²SCAN's step from its k-point to the true top, and the gap of 0.8 eV is DD-RSH-CAM's by our DFT code. DD-RSH-CAM's share of exact exchange falls from 100% at short range to 8% at long range, which is the inverse of the crystal's electronic permittivity, and is half way between at 0.4 Å.", "As the Fermi level rises through the gap, the defect's charge goes from +1 to 0. (+1/0) is shallow: no deeper state of its electron was found, and a hydrogen-like model with a calculated band mass of 0.34 free-electron masses binds it by under 0.01 eV. No negative state was found to be stable in the gap.", "Counting from the valence-band top, the study from r²SCAN's energies, in HSE06's gap of 0.8 eV, has (+1/0) shallow, under 0.01 eV from the conduction-band bottom by a hydrogen-like model.", "At a charge of +1, it has 4 As at 2.47 to 2.52 Å, where Zn had 4 As at 2.50 to 2.62 Å.", "In DD-RSH-CAM some of the charge is in a band at a charge of 0, so that state is left out.", "At a charge of −1 the extra electrons spread widely from each of the search's usual starting structures that settled in PBEsol, whose conduction band lies too low. So four distorted starting structures were relaxed again at a k-point where that band lies 0.58 eV higher. None gave a settled structure with those electrons localised in the gap. A DX centre isn't ruled out.", "These further numbers aren't settled. A state at a charge of 0 isn't counted, since some of the charge is in a band. If it is counted, then by DD-RSH-CAM's own states, at +1 and 0, (+1/0) lies 0.33 eV inside the conduction band. The energy of so spread an electron depends on the cell. At its one k-point, the perfect crystal's lowest empty level lies 0.60 eV above the conduction-band bottom, and the electron gains up to 0.13 eV by exchange with itself.", "The remaining notes are on the crystal's structure and ground state.", "Learned potentials relaxed some other structures of this formula and put them higher, and DFT didn't calculate them, so one may still be lower.", "At its size, the gap in r²SCAN is typically 20 to 40% too narrow, by our tests, and can be under half the real one."]}, "run_times": {"this_property": ["Our DFT code, r²SCAN DFPT permittivity and Born charges with their ground state (20 atoms, 84 k-points, further k-points of its own for the field's response): 9.5 min on 16 vCPUs (Intel Xeon).", "Our DFT code, RPA@r²SCAN dielectric matrix at one q-point with its ground state (20 atoms, 2 k-points, 1,932 empty bands, 150 eV screening cutoff): 1.8 min on 16 vCPUs (AMD EPYC).", "Our DFT code, DD-RSH-CAM single point (20 atoms, 32 k-points): 2.1 min on 32 vCPUs (Intel Xeon).", "Our DFT code, r²SCAN single point (20 atoms, 24 k-points): 17 s on 4 vCPUs (Intel Xeon 6975P-C).", "Our DFT code, HSE06 single point (20 atoms, 32 k-points): 1.8 min on 32 vCPUs (AMD EPYC).", "Our DFT code, r²SCAN single point with band energies (20 atoms, 63 k-points, bands at 4 k-points): 18 s on 4 vCPUs (AMD EPYC 9R45).", "Our DFT code, r²SCAN DFPT permittivity and Born charges with their ground state (20 atoms, 20 k-points): 46 s on one H100 GPU.", "Our DFT code, r²SCAN DFPT Γ-point phonons with their ground state (20 atoms, 20 k-points): 24 min on 16 vCPUs (AMD EPYC).", "pydefect, finite-size charge corrections, 11 runs: 2 to 3 s each on 4 vCPUs, summing to 25 s.", "Its runs, timed or not, include those on the perfect crystal, and the semilocal search for the defect's structures."]}}